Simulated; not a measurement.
{"series": "CH2NH2* → CH2* + NH2*, on the clean faces of conductors", "what_changes": "the face", "about": "These values are gathered from the members' own records, and the series may have further members that aren't given here. A pair of members is compared in the methods that have both. The methods disagree on it if two put it in opposite orders, each by more than any stated margin, and it's otherwise too close to tell if one is within that margin. Signs are counted likewise. A percentage is null where the mean size is within the margin. Agreement between methods doesn't show that they're right.", "quantities": [{"quantity": "the reaction's energy, in eV", "methods_and_checks": ["Plane-wave PAW DFT. rev-vdW-DF2 made the structures and vibrations, from starts that learned potentials proposed, and r²SCAN+rVV10, optB88-vdW and RPBE are single points on those structures. optB88-vdW is close kin to rev-vdW-DF2, so their agreement shows little, and RPBE has no dispersion, so it binds large fragments too weakly. A star marks what is adsorbed. Each fragment is alone in its cell on a clean face, where a film that grows is crowded and rough. Energies are electronic, with no zero-point energy unless they say so. Against 9 binding energies of H, O and small molecules on Ru, Rh and Ir, derived from measurements, the mean absolute error was 0.33 eV (29% of the mean size) in rev-vdW-DF2, 0.49 (43%) in r²SCAN+rVV10, 0.33 (29%) in optB88-vdW and 0.29 (25%) in RPBE. In rev-vdW-DF2, all of them were too strong. RPBE's error is mostly that of NH₃ and two alkanes, which it binds too weakly or not at all. In rev-vdW-DF2, 7 differences between them of over 0.2 eV (0.61 on average) were 25% off, and 100% had the right sign. So rev-vdW-DF2 missed our pass mark (0.2 eV and 25%, with differences under 50% off and 85% right in sign). Trends between faces are barely tested. No measured case had a halogen, a precursor or a large ligand, or was on Mo or a compound."], "members": [{"member": "Al₃Sc(111)", "rev-vdW-DF2": -1.08, "r²SCAN+rVV10": -1.22, "optB88-vdW": -1.15, "RPBE": -0.93}, {"member": "Al₃Ta(110)", "rev-vdW-DF2": -0.66, "r²SCAN+rVV10": -0.68, "optB88-vdW": -0.74, "RPBE": -0.62}, {"member": "Al₃Ti(110)", "rev-vdW-DF2": -0.76, "r²SCAN+rVV10": -0.85, "optB88-vdW": -0.82, "RPBE": -0.58}, {"member": "C49-TiSi₂(021)", "rev-vdW-DF2": -0.79, "r²SCAN+rVV10": -0.91, "optB88-vdW": -0.82, "RPBE": -0.73}, {"member": "C54-TiSi₂(111)", "rev-vdW-DF2": -0.57, "r²SCAN+rVV10": -0.63, "optB88-vdW": -0.54, "RPBE": -0.38}, {"member": "C54-TiSi₂(131)", "rev-vdW-DF2": -0.75, "r²SCAN+rVV10": -0.84, "optB88-vdW": -0.75, "RPBE": -0.6}, {"member": "Co(0001)", "rev-vdW-DF2": -0.16, "r²SCAN+rVV10": -0.14, "optB88-vdW": -0.16, "RPBE": -0.08}, {"member": "CoAl(110)", "rev-vdW-DF2": -0.3, "r²SCAN+rVV10": -0.48, "optB88-vdW": -0.29, "RPBE": -0.23}, {"member": "CoSi(100)", "note": "NH2* has a moment, but r²SCAN+rVV10 would make the whole slab a magnet. So that method ran without spin, and its energy includes rev-vdW-DF2's change with spin, of -0.00 eV.", "rev-vdW-DF2": -0.32, "r²SCAN+rVV10": -0.35, "optB88-vdW": -0.34, "RPBE": -0.33}, {"member": "CoSi₂(110)", "rev-vdW-DF2": -0.84, "r²SCAN+rVV10": -0.98, "optB88-vdW": -0.85, "RPBE": -0.83}, {"member": "CoSi₂(111)", "rev-vdW-DF2": -0.86, "r²SCAN+rVV10": -0.97, "optB88-vdW": -0.86, "RPBE": -0.81}, {"member": "CsCl-type RuSi(110)", "rev-vdW-DF2": 0.33, "r²SCAN+rVV10": 0.23, "optB88-vdW": 0.3, "RPBE": 0.5}, {"member": "Cu(111)", "rev-vdW-DF2": 0.54, "r²SCAN+rVV10": 0.31, "optB88-vdW": 0.58, "RPBE": 0.67}, {"member": "D0₂₃-ZrAl₃(110)", "rev-vdW-DF2": -1.22, "r²SCAN+rVV10": -1.31, "optB88-vdW": -1.27, "RPBE": -1.17}, {"member": "HfN(100)", "rev-vdW-DF2": -0.17, "r²SCAN+rVV10": -0.47, "optB88-vdW": -0.29, "RPBE": -0.17}, {"member": "HfSi(210)", "rev-vdW-DF2": -0.77, "r²SCAN+rVV10": -0.84, "optB88-vdW": -0.79, "RPBE": -0.61}, {"member": "Ir(111)", "rev-vdW-DF2": 0.31, "r²SCAN+rVV10": 0.26, "optB88-vdW": 0.34, "RPBE": 0.38}, {"member": "IrAl(110)", "rev-vdW-DF2": 0.11, "r²SCAN+rVV10": 0.01, "optB88-vdW": 0.16, "RPBE": 0.22}, {"member": "IrSi(011)", "rev-vdW-DF2": -0.44, "r²SCAN+rVV10": -0.58, "optB88-vdW": -0.44, "RPBE": -0.51}, {"member": "MnP-type RhSi(011)", "rev-vdW-DF2": -0.4, "r²SCAN+rVV10": -0.48, "optB88-vdW": -0.47, "RPBE": -0.46}, {"member": "Mo(110)", "rev-vdW-DF2": -0.9, "r²SCAN+rVV10": -1.02, "optB88-vdW": -0.9, "RPBE": -0.86}, {"member": "Mo(111)", "rev-vdW-DF2": -0.76, "r²SCAN+rVV10": -0.83, "optB88-vdW": -0.79, "RPBE": -0.78}, {"member": "Mo(321)", "rev-vdW-DF2": -1.13, "r²SCAN+rVV10": -1.3, "optB88-vdW": -1.11, "RPBE": -1.03}, {"member": "Mo₃Si(110)", "rev-vdW-DF2": -0.23, "r²SCAN+rVV10": -0.24, "optB88-vdW": -0.25, "RPBE": -0.15}, {"member": "Mo₅Si₃(110)", "rev-vdW-DF2": -0.92, "r²SCAN+rVV10": -1.08, "optB88-vdW": -0.95, "RPBE": -1.03}, {"member": "NbSi₂(10-12)", "rev-vdW-DF2": -0.95, "r²SCAN+rVV10": -1.1, "optB88-vdW": -0.93, "RPBE": -0.88}, {"member": "Ni(111)", "rev-vdW-DF2": -0.1, "r²SCAN+rVV10": -0.25, "optB88-vdW": -0.03, "RPBE": 0.05}, {"member": "NiAl(100)", "rev-vdW-DF2": -1.21, "r²SCAN+rVV10": -1.26, "optB88-vdW": -1.3, "RPBE": -1.19}, {"member": "NiAl(110)", "rev-vdW-DF2": 0.14, "r²SCAN+rVV10": 0.11, "optB88-vdW": 0.09, "RPBE": 0.28}, {"member": "NiSi(010)", "rev-vdW-DF2": -0.42, "r²SCAN+rVV10": -0.5, "optB88-vdW": -0.47, "RPBE": -0.45}, {"member": "NiSi(111)", "rev-vdW-DF2": -0.67, "r²SCAN+rVV10": -0.86, "optB88-vdW": -0.72, "RPBE": -0.68}, {"member": "NiSi₂(111)", "rev-vdW-DF2": -0.26, "r²SCAN+rVV10": -0.34, "optB88-vdW": -0.29, "RPBE": -0.14}, {"member": "Ni₂Al₃(10-11)", "rev-vdW-DF2": -1.09, "r²SCAN+rVV10": -1.14, "optB88-vdW": -1.16, "RPBE": -1.17}, {"member": "Pt(111)", "rev-vdW-DF2": 0.57, "r²SCAN+rVV10": 0.47, "optB88-vdW": 0.6, "RPBE": 0.66}, {"member": "PtSi(011)", "rev-vdW-DF2": -0.38, "r²SCAN+rVV10": -0.52, "optB88-vdW": -0.42, "RPBE": -0.37}, {"member": "Rh(111)", "rev-vdW-DF2": 0.06, "r²SCAN+rVV10": -0.06, "optB88-vdW": 0.16, "RPBE": 0.2}, {"member": "RhAl(110)", "rev-vdW-DF2": 0.15, "r²SCAN+rVV10": 0.07, "optB88-vdW": 0.17, "RPBE": 0.27}, {"member": "Ru(0001)", "rev-vdW-DF2": -0.41, "r²SCAN+rVV10": -0.49, "optB88-vdW": -0.37, "RPBE": -0.35}, {"member": "Ru(10-11)", "rev-vdW-DF2": -0.7, "r²SCAN+rVV10": -0.78, "optB88-vdW": -0.68, "RPBE": -0.67}, {"member": "Ru(10-15)", "rev-vdW-DF2": -0.62, "r²SCAN+rVV10": -0.73, "optB88-vdW": -0.52, "RPBE": -0.54}, {"member": "RuAl(100)", "rev-vdW-DF2": -0.17, "r²SCAN+rVV10": -0.02, "optB88-vdW": -0.26, "RPBE": -0.19}, {"member": "RuAl(110)", "rev-vdW-DF2": -0.28, "r²SCAN+rVV10": -0.45, "optB88-vdW": -0.24, "RPBE": -0.21}, {"member": "ScSi(010)", "rev-vdW-DF2": -0.59, "r²SCAN+rVV10": -0.63, "optB88-vdW": -0.61, "RPBE": -0.46}, {"member": "TaSi₂(10-12)", "note": "CH2* moves an atom of the slab by 0.92 Å, so it doesn't simply lie on the face as that was cut.", "rev-vdW-DF2": -0.76, "r²SCAN+rVV10": -0.86, "optB88-vdW": -0.77, "RPBE": -0.65}, {"member": "TiN(100)", "rev-vdW-DF2": 0.72, "r²SCAN+rVV10": 0.7, "optB88-vdW": 0.73, "RPBE": 0.76}, {"member": "TiSi(210)", "rev-vdW-DF2": -0.6, "r²SCAN+rVV10": -0.63, "optB88-vdW": -0.61, "RPBE": -0.52}, {"member": "Ti₅Si₃(0001)", "note": "CH2NH2* has no spin in r²SCAN+rVV10, which would make the slab a stronger magnet. Its energy includes rev-vdW-DF2's change with spin less the clean slab's, of -0.02 eV. CH2NH2* had the program's warning on its electronic state: unconfirmed state. CH2* has no spin in r²SCAN+rVV10, which would make the slab a stronger magnet. Its energy includes rev-vdW-DF2's change with spin less the clean slab's, of -0.01 eV. CH2* had the program's warning on its electronic state: unconfirmed state. NH2* has no spin in r²SCAN+rVV10, which would make the slab a stronger magnet. Its energy includes rev-vdW-DF2's change with spin less the clean slab's, of -0.04 eV. NH2* had the program's warning on its electronic state: unconfirmed state.", "rev-vdW-DF2": -0.8, "r²SCAN+rVV10": -0.85, "optB88-vdW": -0.79, "RPBE": -0.57}, {"member": "W(110)", "rev-vdW-DF2": -1.07, "r²SCAN+rVV10": -1.18, "optB88-vdW": -1.06, "RPBE": -1.01}, {"member": "ZrSi₂(021)", "rev-vdW-DF2": -0.83, "r²SCAN+rVV10": -0.95, "optB88-vdW": -0.85, "RPBE": -0.77}, {"member": "hexagonal MoSi₂(10-11)", "note": "CH2NH2* moves an atom of the slab by 0.87 Å, so it doesn't simply lie on the face as that was cut.", "rev-vdW-DF2": -1.13, "r²SCAN+rVV10": -1.26, "optB88-vdW": -1.14, "RPBE": -1.16}, {"member": "tetragonal MoSi₂(110)", "rev-vdW-DF2": -0.72, "r²SCAN+rVV10": -0.88, "optB88-vdW": -0.65, "RPBE": -0.54}, {"member": "tetragonal MoSi₂(112)", "rev-vdW-DF2": -0.76, "r²SCAN+rVV10": -0.92, "optB88-vdW": -0.81, "RPBE": -0.76}, {"member": "tetragonal WSi₂(112)", "note": "CH2* moves distant atoms of the slab by up to 0.41 Å, so its energy may include a change of the face itself.", "rev-vdW-DF2": -0.81, "r²SCAN+rVV10": -1.0, "optB88-vdW": -0.86, "RPBE": -0.81}, {"member": "β-Mo₂N(001)", "note": "CH2NH2* had the program's warning on its electronic state: density in vacuum.", "rev-vdW-DF2": -0.57, "r²SCAN+rVV10": -0.6, "optB88-vdW": -0.49, "RPBE": -0.36}, {"member": "γ-TiAl(110)", "rev-vdW-DF2": -1.13, "r²SCAN+rVV10": -1.23, "optB88-vdW": -1.11, "RPBE": -0.81}, {"member": "δ-Ni₂Si(100)", "rev-vdW-DF2": -0.22, "r²SCAN+rVV10": -0.34, "optB88-vdW": -0.23, "RPBE": -0.17}, {"member": "ε-TaN(10-11)", "rev-vdW-DF2": -1.32, "r²SCAN+rVV10": -1.44, "optB88-vdW": -1.39, "RPBE": -1.32}, {"member": "η₂-CuAl(001)", "rev-vdW-DF2": -0.39, "r²SCAN+rVV10": -0.26, "optB88-vdW": -0.53, "RPBE": -0.39}, {"member": "θ-CuAl₂(001)", "rev-vdW-DF2": -1.29, "r²SCAN+rVV10": -1.73, "optB88-vdW": -1.33, "RPBE": -1.21}, {"member": "θ-CuAl₂(101)", "rev-vdW-DF2": -0.41, "r²SCAN+rVV10": -0.61, "optB88-vdW": -0.42, "RPBE": -0.42}], "agreement": {"margin": 0.05, "all methods but RPBE": {"on_each_member's_sign": {"agree": 56, "disagree": 1, "too_close_to_tell": 3}, "on_each_pair's_order": {"agree": 1544, "disagree": 26, "too_close_to_tell": 200}}, "all methods": {"on_each_member's_sign": {"agree": 56, "disagree": 1, "too_close_to_tell": 3}, "on_each_pair's_order": {"agree": 1500, "disagree": 51, "too_close_to_tell": 219}}, "r²SCAN+rVV10 against rev-vdW-DF2": {"on_each_member's_sign": {"agree": 57, "disagree": 1, "too_close_to_tell": 2}, "on_each_pair's_order": {"agree": 1577, "disagree": 11, "too_close_to_tell": 182}, "mean_difference": -0.102, "mean_absolute_difference_as_percent_of_the_mean_size": 17.9, "mean_absolute_difference_in_changes_between_members_as_percent_of_their_mean_size": 16.1}, "optB88-vdW against rev-vdW-DF2": {"on_each_member's_sign": {"agree": 59, "disagree": 0, "too_close_to_tell": 1}, "on_each_pair's_order": {"agree": 1596, "disagree": 2, "too_close_to_tell": 172}, "mean_difference": -0.0122, "mean_absolute_difference_as_percent_of_the_mean_size": 6.3, "mean_absolute_difference_in_changes_between_members_as_percent_of_their_mean_size": 10.3}, "RPBE against rev-vdW-DF2": {"on_each_member's_sign": {"agree": 59, "disagree": 0, "too_close_to_tell": 1}, "on_each_pair's_order": {"agree": 1557, "disagree": 19, "too_close_to_tell": 194}, "mean_difference": 0.0682, "mean_absolute_difference_as_percent_of_the_mean_size": 13.3, "mean_absolute_difference_in_changes_between_members_as_percent_of_their_mean_size": 17.0}}}, {"quantity": "the barrier, as the rise from the reactants to the highest of them, the top and the products, in eV", "methods_and_checks": ["Plane-wave PAW DFT. rev-vdW-DF2 made the structures and vibrations, from starts that learned potentials proposed, and r²SCAN+rVV10, optB88-vdW and RPBE are single points on those structures. optB88-vdW is close kin to rev-vdW-DF2, so their agreement shows little, and RPBE has no dispersion, so it binds large fragments too weakly. A star marks what is adsorbed. Each fragment is alone in its cell on a clean face, where a film that grows is crowded and rough. Energies are electronic, with no zero-point energy unless they say so. Against 15 barriers of small molecules on Ru, Rh, Ir and NiAl, derived from measurements (three are those of functionals that match molecular beams, one of them RPBE), the mean absolute error was 0.41 eV (46% of the mean size) in rev-vdW-DF2, 0.50 (55%) in r²SCAN+rVV10, 0.35 (39%) in optB88-vdW and 0.16 (18%) in RPBE. On average rev-vdW-DF2 put the 7 from the gas 0.56 eV (77%) too low, the 5 splittings on the surface 0.29 eV (31%) too low and the 3 recombinations 0.28 eV (22%) too high. In rev-vdW-DF2, 29 differences between them of over 0.2 eV (0.87 on average) were 58% off, and 86% had the right sign. So rev-vdW-DF2 missed our pass mark (0.2 eV and 25%, with differences under 50% off and 85% right in sign). RPBE met it. Trends between faces are barely tested. No measured case had a halogen, a precursor or a large ligand, or was on Mo or a silicide."], "members": [{"member": "Al₃Sc(111)", "rev-vdW-DF2": 1.16, "r²SCAN+rVV10": 1.22, "optB88-vdW": 1.11, "RPBE": 1.22}, {"member": "Al₃Ta(110)", "rev-vdW-DF2": 1.55, "r²SCAN+rVV10": 1.68, "optB88-vdW": 1.49, "RPBE": 1.53}, {"member": "Al₃Ti(110)", "rev-vdW-DF2": 1.26, "r²SCAN+rVV10": 1.34, "optB88-vdW": 1.25, "RPBE": 1.46}, {"member": "C49-TiSi₂(021)", "rev-vdW-DF2": 1.51, "r²SCAN+rVV10": 1.61, "optB88-vdW": 1.49, "RPBE": 1.6}, {"member": "C54-TiSi₂(111)", "rev-vdW-DF2": 1.18, "r²SCAN+rVV10": 1.28, "optB88-vdW": 1.19, "RPBE": 1.27}, {"member": "C54-TiSi₂(131)", "rev-vdW-DF2": 0.85, "r²SCAN+rVV10": 0.91, "optB88-vdW": 0.88, "RPBE": 0.97}, {"member": "Co(0001)", "rev-vdW-DF2": 0.93, "r²SCAN+rVV10": 0.94, "optB88-vdW": 0.93, "RPBE": 0.99}, {"member": "CoAl(110)", "rev-vdW-DF2": 0.71, "r²SCAN+rVV10": 0.72, "optB88-vdW": 0.69, "RPBE": 0.71}, {"member": "CoSi(100)", "note": "NH2* has a moment, but r²SCAN+rVV10 would make the whole slab a magnet. So that method ran without spin, and its energy includes rev-vdW-DF2's change with spin, of -0.00 eV.", "rev-vdW-DF2": 1.01, "r²SCAN+rVV10": 1.06, "optB88-vdW": 0.98, "RPBE": 1.02}, {"member": "CoSi₂(110)", "rev-vdW-DF2": 1.02, "r²SCAN+rVV10": 1.06, "optB88-vdW": 1.0, "RPBE": 1.05}, {"member": "CoSi₂(111)", "rev-vdW-DF2": 0.64, "r²SCAN+rVV10": 0.7, "optB88-vdW": 0.63, "RPBE": 0.63}, {"member": "CsCl-type RuSi(110)", "rev-vdW-DF2": 1.31, "r²SCAN+rVV10": 1.38, "optB88-vdW": 1.13, "RPBE": 1.19}, {"member": "Cu(111)", "rev-vdW-DF2": 1.37, "r²SCAN+rVV10": 1.3, "optB88-vdW": 1.4, "RPBE": 1.49}, {"member": "D0₂₃-ZrAl₃(110)", "rev-vdW-DF2": 1.6, "r²SCAN+rVV10": 1.75, "optB88-vdW": 1.52, "RPBE": 1.62}, {"member": "HfN(100)", "rev-vdW-DF2": 1.12, "r²SCAN+rVV10": 1.01, "optB88-vdW": 1.01, "RPBE": 1.0}, {"member": "HfSi(210)", "rev-vdW-DF2": 0.98, "r²SCAN+rVV10": 1.07, "optB88-vdW": 0.91, "RPBE": 0.97}, {"member": "Ir(111)", "rev-vdW-DF2": 1.54, "r²SCAN+rVV10": 1.59, "optB88-vdW": 1.47, "RPBE": 1.45}, {"member": "IrAl(110)", "rev-vdW-DF2": 1.12, "r²SCAN+rVV10": 1.08, "optB88-vdW": 1.16, "RPBE": 1.19}, {"member": "IrSi(011)", "rev-vdW-DF2": 0.7, "r²SCAN+rVV10": 0.76, "optB88-vdW": 0.65, "RPBE": 0.7}, {"member": "MnP-type RhSi(011)", "rev-vdW-DF2": 0.85, "r²SCAN+rVV10": 0.9, "optB88-vdW": 0.83, "RPBE": 0.93}, {"member": "Mo(110)", "rev-vdW-DF2": 0.81, "r²SCAN+rVV10": 0.85, "optB88-vdW": 0.8, "RPBE": 0.81}, {"member": "Mo(111)", "rev-vdW-DF2": 0.85, "r²SCAN+rVV10": 0.92, "optB88-vdW": 0.81, "RPBE": 0.79}, {"member": "Mo(321)", "rev-vdW-DF2": 0.73, "r²SCAN+rVV10": 0.76, "optB88-vdW": 0.68, "RPBE": 0.7}, {"member": "Mo₃Si(110)", "rev-vdW-DF2": 1.23, "r²SCAN+rVV10": 1.32, "optB88-vdW": 1.19, "RPBE": 1.21}, {"member": "Mo₅Si₃(110)", "rev-vdW-DF2": 1.16, "r²SCAN+rVV10": 1.16, "optB88-vdW": 1.18, "RPBE": 1.24}, {"member": "NbSi₂(10-12)", "rev-vdW-DF2": 1.29, "r²SCAN+rVV10": 1.32, "optB88-vdW": 1.3, "RPBE": 1.19}, {"member": "Ni(111)", "rev-vdW-DF2": 1.08, "r²SCAN+rVV10": 1.02, "optB88-vdW": 1.15, "RPBE": 1.21}, {"member": "NiAl(100)", "rev-vdW-DF2": 1.3, "r²SCAN+rVV10": 1.42, "optB88-vdW": 1.2, "RPBE": 1.28}, {"member": "NiAl(110)", "rev-vdW-DF2": 1.2, "r²SCAN+rVV10": 1.24, "optB88-vdW": 1.15, "RPBE": 1.22}, {"member": "NiSi(010)", "rev-vdW-DF2": 1.25, "r²SCAN+rVV10": 1.3, "optB88-vdW": 1.16, "RPBE": 1.2}, {"member": "NiSi(111)", "rev-vdW-DF2": 1.12, "r²SCAN+rVV10": 1.14, "optB88-vdW": 1.07, "RPBE": 1.12}, {"member": "NiSi₂(111)", "rev-vdW-DF2": 0.96, "r²SCAN+rVV10": 1.0, "optB88-vdW": 0.91, "RPBE": 1.08}, {"member": "Ni₂Al₃(10-11)", "rev-vdW-DF2": 1.39, "r²SCAN+rVV10": 1.51, "optB88-vdW": 1.3, "RPBE": 1.36}, {"member": "Pt(111)", "rev-vdW-DF2": 1.94, "r²SCAN+rVV10": 1.98, "optB88-vdW": 1.89, "RPBE": 1.86}, {"member": "PtSi(011)", "rev-vdW-DF2": 0.75, "r²SCAN+rVV10": 0.76, "optB88-vdW": 0.69, "RPBE": 0.74}, {"member": "Rh(111)", "rev-vdW-DF2": 1.52, "r²SCAN+rVV10": 1.53, "optB88-vdW": 1.57, "RPBE": 1.61}, {"member": "RhAl(110)", "rev-vdW-DF2": 1.2, "r²SCAN+rVV10": 1.2, "optB88-vdW": 1.16, "RPBE": 1.23}, {"member": "Ru(0001)", "rev-vdW-DF2": 1.14, "r²SCAN+rVV10": 1.17, "optB88-vdW": 1.16, "RPBE": 1.16}, {"member": "Ru(10-11)", "rev-vdW-DF2": 1.07, "r²SCAN+rVV10": 1.11, "optB88-vdW": 1.09, "RPBE": 1.13}, {"member": "Ru(10-15)", "rev-vdW-DF2": 1.09, "r²SCAN+rVV10": 1.12, "optB88-vdW": 1.08, "RPBE": 1.07}, {"member": "RuAl(100)", "note": "The top has a second imaginary mode, of 137i cm⁻¹, so a lower structure may lie near.", "rev-vdW-DF2": 1.43, "r²SCAN+rVV10": 1.44, "optB88-vdW": 1.3, "RPBE": 1.34}, {"member": "RuAl(110)", "note": "Further bonds part past its top.", "rev-vdW-DF2": 0.94, "r²SCAN+rVV10": 0.86, "optB88-vdW": 0.97, "RPBE": 1.04}, {"member": "ScSi(010)", "rev-vdW-DF2": 1.23, "r²SCAN+rVV10": 1.26, "optB88-vdW": 1.16, "RPBE": 1.19}, {"member": "TaSi₂(10-12)", "note": "CH2* moves an atom of the slab by 0.92 Å, so it doesn't simply lie on the face as that was cut.", "rev-vdW-DF2": 1.29, "r²SCAN+rVV10": 1.32, "optB88-vdW": 1.29, "RPBE": 1.16}, {"member": "TiN(100)", "rev-vdW-DF2": 1.54, "r²SCAN+rVV10": 1.42, "optB88-vdW": 1.43, "RPBE": 1.43}, {"member": "TiSi(210)", "rev-vdW-DF2": 1.0, "r²SCAN+rVV10": 1.09, "optB88-vdW": 0.98, "RPBE": 1.03}, {"member": "Ti₅Si₃(0001)", "note": "CH2NH2* has no spin in r²SCAN+rVV10, which would make the slab a stronger magnet. Its energy includes rev-vdW-DF2's change with spin less the clean slab's, of -0.02 eV. CH2NH2* had the program's warning on its electronic state: unconfirmed state. CH2* has no spin in r²SCAN+rVV10, which would make the slab a stronger magnet. Its energy includes rev-vdW-DF2's change with spin less the clean slab's, of -0.01 eV. CH2* had the program's warning on its electronic state: unconfirmed state. NH2* has no spin in r²SCAN+rVV10, which would make the slab a stronger magnet. Its energy includes rev-vdW-DF2's change with spin less the clean slab's, of -0.04 eV. NH2* had the program's warning on its electronic state: unconfirmed state. The top has no spin in r²SCAN+rVV10, which would make the slab a stronger magnet. Its energy includes rev-vdW-DF2's change with spin less the clean slab's, of -0.02 eV. The top had the program's warning on its electronic state: unconfirmed state.", "rev-vdW-DF2": 0.7, "r²SCAN+rVV10": 0.75, "optB88-vdW": 0.66, "RPBE": 0.7}, {"member": "W(110)", "rev-vdW-DF2": 0.77, "r²SCAN+rVV10": 0.78, "optB88-vdW": 0.77, "RPBE": 0.77}, {"member": "ZrSi₂(021)", "rev-vdW-DF2": 1.6, "r²SCAN+rVV10": 1.73, "optB88-vdW": 1.59, "RPBE": 1.69}, {"member": "hexagonal MoSi₂(10-11)", "note": "CH2NH2* moves an atom of the slab by 0.87 Å, so it doesn't simply lie on the face as that was cut.", "rev-vdW-DF2": 1.2, "r²SCAN+rVV10": 1.3, "optB88-vdW": 1.18, "RPBE": 1.11}, {"member": "tetragonal MoSi₂(110)", "rev-vdW-DF2": 1.19, "r²SCAN+rVV10": 1.26, "optB88-vdW": 1.16, "RPBE": 1.21}, {"member": "tetragonal MoSi₂(112)", "rev-vdW-DF2": 1.01, "r²SCAN+rVV10": 1.05, "optB88-vdW": 1.0, "RPBE": 1.11}, {"member": "tetragonal WSi₂(112)", "note": "CH2* moves distant atoms of the slab by up to 0.41 Å, so its energy may include a change of the face itself.", "rev-vdW-DF2": 0.97, "r²SCAN+rVV10": 1.01, "optB88-vdW": 0.96, "RPBE": 1.08}, {"member": "β-Mo₂N(001)", "note": "CH2NH2* had the program's warning on its electronic state: density in vacuum. The top had the program's warning on its electronic state: density in vacuum.", "rev-vdW-DF2": 1.16, "r²SCAN+rVV10": 1.27, "optB88-vdW": 1.2, "RPBE": 1.27}, {"member": "γ-TiAl(110)", "rev-vdW-DF2": 0.8, "r²SCAN+rVV10": 0.82, "optB88-vdW": 0.82, "RPBE": 0.99}, {"member": "δ-Ni₂Si(100)", "rev-vdW-DF2": 1.17, "r²SCAN+rVV10": 1.22, "optB88-vdW": 1.17, "RPBE": 1.13}, {"member": "ε-TaN(10-11)", "rev-vdW-DF2": 1.02, "r²SCAN+rVV10": 1.07, "optB88-vdW": 0.96, "RPBE": 0.96}, {"member": "η₂-CuAl(001)", "rev-vdW-DF2": 1.63, "r²SCAN+rVV10": 1.65, "optB88-vdW": 1.51, "RPBE": 1.55}, {"member": "θ-CuAl₂(001)", "rev-vdW-DF2": 1.26, "r²SCAN+rVV10": 1.2, "optB88-vdW": 1.25, "RPBE": 1.31}, {"member": "θ-CuAl₂(101)", "rev-vdW-DF2": 1.31, "r²SCAN+rVV10": 1.34, "optB88-vdW": 1.31, "RPBE": 1.26}], "agreement": {"margin": 0.05, "all methods but RPBE": {"on_each_member's_sign": {"agree": 60, "disagree": 0}, "on_each_pair's_order": {"agree": 1382, "disagree": 37, "too_close_to_tell": 351}}, "all methods": {"on_each_member's_sign": {"agree": 60, "disagree": 0}, "on_each_pair's_order": {"agree": 1309, "disagree": 78, "too_close_to_tell": 383}}, "r²SCAN+rVV10 against rev-vdW-DF2": {"on_each_member's_sign": {"agree": 60, "disagree": 0}, "on_each_pair's_order": {"agree": 1480, "disagree": 12, "too_close_to_tell": 278}, "mean_difference": 0.0387, "mean_absolute_difference_as_percent_of_the_mean_size": 4.9, "mean_absolute_difference_in_changes_between_members_as_percent_of_their_mean_size": 19.2}, "optB88-vdW against rev-vdW-DF2": {"on_each_member's_sign": {"agree": 60, "disagree": 0}, "on_each_pair's_order": {"agree": 1457, "disagree": 5, "too_close_to_tell": 308}, "mean_difference": -0.0297, "mean_absolute_difference_as_percent_of_the_mean_size": 3.7, "mean_absolute_difference_in_changes_between_members_as_percent_of_their_mean_size": 17.2}, "RPBE against rev-vdW-DF2": {"on_each_member's_sign": {"agree": 60, "disagree": 0}, "on_each_pair's_order": {"agree": 1408, "disagree": 27, "too_close_to_tell": 335}, "mean_difference": 0.0137, "mean_absolute_difference_as_percent_of_the_mean_size": 5.5, "mean_absolute_difference_in_changes_between_members_as_percent_of_their_mean_size": 28.6}}}]}